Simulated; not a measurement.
{"formula": "Y2PdPt", "space_group": "P2_1/m", "property": "plasma frequency and Fermi velocity", "method": {"name": "r²SCAN", "program": "The DFT code and BoltzTraP2 26.3.1", "known_error": "In our tests on 28 metals, its plasma frequencies missed the measured ones by 13% in the median and were mostly too high, most of all in the magnets Fe and FeSn, at 1.7 and 2.6 times the measured."}, "notes": ["BoltzTraP2 interpolated the bands from 2331 irreducible k-points. The sums over the Fermi surface are at 300 K, without spin–orbit coupling. The plasma frequency is Drude's, unscreened. All electrons are taken to have one mean free path λ, which isn't calculated. Correlations that make electrons heavier are left out."], "values": {"plasma_frequency_eV": 3.79, "rms_fermi_velocity_1e5_m_per_s": 4.5, "resistivity_times_mean_free_path_1e-16_ohm_m2": 16.2, "lowest_plasma_frequency_eV": 3.13, "highest_plasma_frequency_eV": 4.27, "resistivity_times_mean_free_path_along_best_axis_1e-16_ohm_m2": 13.0, "resistivity_times_mean_free_path_along_worst_axis_1e-16_ohm_m2": 23.5}, "structure": {"cell": {"a": 5.553, "b": 4.543, "c": 7.028, "beta": 89.98}, "sites": [["Y", "2e", 0.143, 0.25, 0.1786], ["Y", "2e", 0.3592, 0.25, 0.6881], ["Pd", "2e", 0.8505, 0.25, 0.539], ["Pt", "2e", 0.6566, 0.25, 0.044]], "relaxed_in": "r²SCAN", "starting_structure": "a calculated one from the Open Quantum Materials Database"}, "ground_state": {"method": "r²SCAN", "program": "dft", "energy_above_hull_meV_per_atom": 1, "magnetic_order": "none"}, "notes_on_the_results": {"notes": ["The plasma frequency is 4.27 eV along b, 3.87 at 3° from c and 3.13 at 3° from the normal to the bc plane, with a root mean square of 3.79. On their own k-mesh, these sums have 0.60 states per eV and atom at the Fermi level.", "The resistivity times λ is 13.0 × 10⁻¹⁶ Ω m² along b, 15.2 at 4° from c and 23.5 at 4° from the normal to the bc plane, with a harmonic mean of 16.2."]}, "run_times": {"this_property": ["r²SCAN single point with band energies, 8 runs (8 atoms, 240 k-points): from 7 s (bands at 124 k-points) to 23 s (bands at 1,165 k-points) on 16 vCPUs, summing to 1.8 min.", "BoltzTraP2, band interpolation and Boltzmann transport, 4 runs (8 atoms, 4 bands): from 3 s (124 irreducible k-points) to 24 s (2,331 irreducible k-points) on 4 vCPUs (Intel Xeon), summing to 35 s.", "Together these used 31 vCPU-minutes."]}}